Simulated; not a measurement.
{"material": "amorphous Ga₅₉Sn₄₁ oxide", "nominal_atomic_percent": {"Ga": 21.81, "O": 63.03, "Sn": 15.16}, "how_its_cells_were_made": "The learned potential PET-MAD-S 1.6 cooled 6 melts of about 100 atoms (starting temperature 3300 to 3600 K) at 73 to 78 K/ps, with its pressure corrected to DFT's, to 45% of their starting temperature, and then to 300 K in a few ps. VASP, in r²SCAN+rVV10 without spin, then relaxed each glass's atoms and volume at 0 K. Springs kept the hot anions from pairing. So fast a quench leaves more disorder than a real glass has, and the composition may really crystallise or unmix.", "cell": "Number 4 of 6. One cell's values scatter about the glass's.", "atoms_in_the_cell": {"Ga": 22, "O": 63, "Sn": 15}, "structure": {"method": "A learned potential's quench, last relaxed in r²SCAN+rVV10 by our DFT code.", "cubic_cell_side_angstrom": 10.667, "positions_angstrom": {"Ga": [[0.25, 1.02, 3.02], [0.37, 10.63, 5.95], [8.27, 0.13, 10.2], [10.04, 3.16, 0.19], [1.74, 6.87, 9.44], [5.28, 10.52, 9.31], [10.58, 8.53, 3.83], [4.76, 0.87, 2.97], [6.67, 5.81, 4.65], [6.68, 5.0, 7.78], [8.87, 7.81, 6.38], [4.38, 6.93, 8.31], [2.79, 9.69, 4.37], [4.72, 4.93, 10.26], [10.28, 9.21, 8.51], [3.59, 1.83, 0.56], [2.75, 9.74, 8.19], [0.68, 0.36, 10.57], [2.1, 3.31, 9.36], [4.58, 4.16, 2.43], [0.76, 3.3, 5.29], [3.68, 4.29, 6.45]], "O": [[4.28, 0.14, 7.75], [3.32, 5.44, 2.47], [4.93, 5.6, 7.05], [1.21, 9.9, 9.18], [3.98, 2.41, 2.32], [9.06, 0.53, 3.1], [0.36, 8.73, 6.79], [9.61, 8.29, 2.38], [3.05, 8.51, 2.93], [4.05, 10.66, 1.52], [6.75, 9.33, 3.11], [1.03, 0.15, 1.67], [8.19, 3.52, 3.61], [9.67, 9.57, 10.37], [8.0, 1.61, 5.76], [1.27, 5.63, 7.93], [9.98, 6.33, 6.35], [8.45, 3.68, 8.48], [3.39, 6.09, 9.66], [8.26, 3.51, 0.63], [10.23, 5.65, 1.27], [1.17, 7.32, 4.39], [5.58, 4.33, 3.99], [10.42, 3.35, 6.88], [0.27, 4.68, 4.23], [5.57, 8.27, 7.77], [2.75, 5.73, 5.61], [7.51, 1.27, 8.83], [9.85, 1.44, 10.15], [2.63, 7.84, 7.93], [3.34, 3.7, 10.66], [5.26, 7.02, 4.22], [5.83, 6.37, 9.47], [2.6, 3.05, 5.33], [3.49, 8.41, 5.51], [7.29, 1.08, 0.84], [9.23, 9.16, 5.04], [10.52, 7.21, 9.35], [5.75, 3.88, 8.93], [0.38, 4.04, 9.65], [0.98, 10.01, 4.21], [6.49, 1.44, 3.52], [10.25, 2.75, 2.05], [3.86, 0.49, 4.53], [9.99, 0.34, 7.42], [0.25, 1.59, 4.8], [8.53, 8.74, 7.95], [2.1, 0.1, 6.6], [6.77, 9.61, 9.92], [5.21, 7.61, 1.23], [5.07, 1.49, 10.14], [6.32, 10.17, 5.74], [5.75, 4.16, 0.96], [1.71, 7.82, 0.46], [3.88, 9.33, 9.79], [7.82, 6.17, 3.16], [7.24, 7.29, 5.72], [2.05, 1.6, 10.19], [8.07, 7.42, 0.37], [2.99, 3.11, 7.79], [5.07, 2.76, 6.22], [7.28, 4.58, 6.01], [8.11, 6.14, 8.25]], "Sn": [[3.52, 1.51, 6.41], [1.32, 6.97, 6.4], [3.22, 6.73, 3.91], [8.94, 2.0, 7.52], [10.17, 7.61, 0.63], [6.66, 2.93, 5.02], [7.74, 10.47, 4.45], [9.94, 5.07, 8.03], [7.22, 7.77, 9.18], [3.56, 8.73, 1.01], [6.99, 7.71, 2.05], [8.2, 2.12, 2.23], [5.53, 8.4, 5.76], [9.54, 4.9, 2.93], [6.72, 2.71, 10.18]]}}, "density": {"method": "The volume that VASP's r²SCAN+rVV10 gave after the learned potential's quench.", "known_error": "It was 4% from the measured density (root mean square) in 45 oxide glasses and dense films.", "g_per_cm3": 5.91}, "thermal_conductivity": {"method": "Calculated by the harmonic theory of Allen and Feldman, in r²SCAN+rVV10 without spin, by our plane-wave PAW DFT code. That relaxed the cell's atoms again at its volume, to 0.003 eV/Å, and found its force constants by perturbation theory, at 500 eV and Γ. They were interpolated to 4×4×4 wavevectors, with the long-ranged forces of the Born charges. A mode's diffusivity sums its couplings to the others by the heat flux, and we gave that sum's delta function a Gaussian's standard deviation of 1.1 meV, which is four spacings of the lower half of the modes. The modes have Bose–Einstein statistics, and the structure is frozen at every temperature. Anharmonicity, the long free paths of sound waves, any electrons' heat and a film's interfaces are left out.", "known_error": "It usually reads low, and it failed its check on films. For about 55 bulk oxide glasses at room temperature, it gave a median 0.8 of the measured value, and 0.65 to 1.1 for eight in ten. About a quarter of those were measured as diffusivities, which we multiplied by our own heat capacities. For 19 oxide and nitride films the median was 0.8 too, but that range was 0.5 to 1.6, and it predicted the changes between one laboratory's films no better than assuming none. In–Zn and In–Ga–Zn oxides read 0.45 to 0.75, and no oxide of Hf or Zr could be checked. Other temperatures are nearly unchecked, and the cold values can be much lower still, as Si₃N₄'s was at 100 K.", "at_300_k_w_per_m_k": 0.817, "along_x_y_and_z_at_300_k_w_per_m_k": [0.831, 0.831, 0.788], "by_temperature_w_per_m_k": {"100 K": 0.442, "150 K": 0.591, "200 K": 0.694, "250 K": 0.766, "300 K": 0.817, "400 K": 0.88, "500 K": 0.915, "600 K": 0.936}}, "dielectric_response": {"method": "Perturbation theory in r²SCAN+rVV10 by our DFT code, on a shifted 2×2×2 mesh, with the ions' part from the harmonic modes at Γ. One soft mode can dominate that part in a cell.", "known_error": "These weren't themselves checked against measurements. In 356 oxide cells both constants were a median 2% above those of a method in VASP, whose static constant erred by about 25% against measured oxides. That one was 1.6 to 1.8 times too high for five of nine films with much La or Zr, and only 0.4 to 0.6 of the four highest measured constants, those of Nb₂O₅, SrTa₂O₆, LaLuO₃ and a bismuth borate.", "electronic_dielectric_constant": 3.95, "static_dielectric_constant": 14.5, "mean_born_charges_e": {"Ga": 3.03, "O": -2.02, "Sn": 4.06}}, "run_times": ["r²SCAN+rVV10 relaxation, perturbation theory with a field and Allen–Feldman sums in our DFT code (100 atoms): 567 s on 16 vCPUs (AMD EPYC)."]}